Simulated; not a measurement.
{"material": "Al(111) on MoSi₂(101) (molybdenum disilicide structure)", "family": "metal films on silicides and a germanide", "design": {"metal": "Al(111)", "substrate": "MoSi2(101)"}, "interface": "Al(111) on MoSi₂(101) (molybdenum disilicide structure)", "metal_structure": "fcc", "model": "A clean film on a clean face, at 0 K. It is strained to a common cell with at least six of its atoms to a layer, and never to a smaller one or a multiple of that, even where the two lattices match, so it usually meets the face at many different sites. The work of adhesion is the work to part them, or twice the metal's surface energy if that is less. The contact angle follows from it by the Young–Dupré equation.", "method": "r²SCAN+rVV10 with PAW at 450 eV, in the DFT code. The learned potential PET-MAD searched for the face's reconstruction and the film's placing, and DFT relaxed the lowest that it found, with the ceramic's lower half held and the film's outer layers rigid. There is no dipole correction. Each material's crystal and surface energy, and an insulator's band edges, were calculated once beforehand, and aren't among this design's timed runs.", "check_against_measurements": {"summary": "No measurement of wetting was found for these crystals, so the values are unchecked. On insulating oxides and halides, the same method's changes were 0.73 J/m² off, against 0.84 for predicting none.", "properties": {}}, "work_of_adhesion_J_per_m2": 2.06, "work_to_part_J_per_m2": 2.47, "work_to_part_before_sides_relax_J_per_m2": 2.83, "work_to_part_by_PET_MAD_J_per_m2": 2.09, "contact_angle_degrees": 0, "metal_surface_energy_J_per_m2": 1.03, "ceramic_surface_energy_mean_of_both_faces_J_per_m2": 2.61, "first_layer_above_highest_ceramic_atom_angstrom": 1.94, "first_layer_to_nearest_ceramic_atom": {"Al–Si": {"least_angstrom": 2.44, "mean_angstrom": 2.54}, "Al–Mo": {"least_angstrom": 2.71, "mean_angstrom": 3.16}}, "in_the_top_angstrom_of_a_cell_of_the_bare_face": "1 Si and 1 Mo", "area_angstrom2": 80.9, "film_principal_strains": [-0.0027, -0.0186], "angle_as_laid_between_film_shortest_in_plane_bond_and_face_shortest_repeat_degrees": 30.4, "k_mesh": [3, 3, 1], "crystals": ["MoSi₂ is indexed in I4/mmm, with a = 3.197 Å, c = 7.811 Å, as DFT relaxed it. It started from the Crystallography Open Database's entry 1010282, which PET-MAD relaxed first."], "structure_relaxed_by_PET_MAD": {"cell_angstrom": [[-7.893, 2.989, 0.0], [-3.397, -8.968, 0.0], [0.0, 0.0, 27.622]], "elements": ["Si", "Si", "Si", "Si", "Si", "Si", "Mo", "Mo", "Mo", "Mo", "Mo", "Mo", "Si", "Si", "Si", "Si", "Si", "Si", "Si", "Si", "Si", "Si", "Si", "Si", "Mo", "Mo", "Mo", "Mo", "Mo", "Mo", "Si", "Si", "Si", "Si", "Si", "Si", "Si", "Si", "Si", "Si", "Si", "Si", "Mo", "Mo", "Mo", "Mo", "Mo", "Mo", "Si", "Si", "Si", "Si", "Si", "Si", "Al", "Al", "Al", "Al", "Al", "Al", "Al", "Al", "Al", "Al", "Al", "Al", "Al", "Al", "Al", "Al", "Al", "Al", "Al", "Al", "Al", "Al", "Al", "Al", "Al", "Al", "Al", "Al", "Al", "Al", "Al", "Al", "Al", "Al", "Al", "Al", "Al", "Al", "Al", "Al", "Al", "Al", "Al", "Al", "Al", "Al", "Al", "Al"], "positions_angstrom": [[-5.556, -4.731, 5.5], [-10.069, -4.731, 5.5], [-4.424, -1.742, 5.5], [-8.937, -1.742, 5.5], [-6.689, -7.721, 5.5], [-7.804, 1.248, 5.5], [-3.338, -3.863, 6.389], [-7.851, -3.863, 6.389], [-2.206, -0.874, 6.389], [-6.719, -0.874, 6.389], [-4.47, -6.853, 6.389], [-5.586, 2.116, 6.389], [-10.152, -2.992, 7.295], [-6.771, -5.981, 7.295], [-9.02, -0.002, 7.295], [-5.639, -2.992, 7.295], [-7.887, 2.987, 7.295], [-4.507, -0.002, 7.295], [-4.507, -5.129, 8.276], [-9.02, -5.129, 8.276], [-3.375, -2.14, 8.276], [-7.888, -2.14, 8.276], [-5.64, -8.119, 8.276], [-6.755, 0.85, 8.276], [-2.248, -4.276, 9.281], [-6.761, -4.276, 9.281], [-1.116, -1.287, 9.281], [-5.628, -1.287, 9.281], [-3.38, -7.266, 9.281], [-4.496, 1.703, 9.281], [-4.521, -3.425, 10.283], [-9.03, -3.425, 10.275], [-3.385, -0.431, 10.277], [-7.896, -0.426, 10.278], [-5.642, -6.399, 10.272], [-6.764, 2.569, 10.28], [-3.35, -5.558, 11.228], [-7.866, -5.565, 11.22], [-2.239, -2.568, 11.22], [-6.731, -2.565, 11.238], [-1.098, 0.399, 11.232], [-5.622, 0.416, 11.215], [-5.631, -4.699, 12.232], [-10.154, -4.707, 12.222], [-4.489, -1.699, 12.219], [-9.018, -1.713, 12.228], [-3.38, 1.283, 12.214], [-7.886, 1.255, 12.219], [-3.414, -3.841, 13.089], [-7.926, -3.854, 13.034], [-2.284, -0.84, 13.076], [-6.795, -0.84, 13.073], [-4.532, -6.83, 13.024], [-5.655, 2.158, 13.06], [-12.512, -9.084, 14.42], [-15.266, -11.082, 15.2], [-11.21, -4.712, 15.087], [-13.158, -6.534, 15.463], [-15.226, -8.315, 15.065], [-17.687, -9.967, 15.043], [-14.061, -3.83, 14.936], [-15.797, -5.837, 14.399], [-9.987, -10.325, 15.442], [-12.568, -11.737, 14.954], [-8.665, -5.48, 15.179], [-10.452, -7.574, 15.029], [-11.288, -8.946, 17.375], [-13.428, -10.686, 17.383], [-9.589, -4.441, 17.49], [-11.668, -6.222, 17.57], [-13.885, -8.002, 17.542], [-16.065, -9.705, 17.433], [-12.22, -3.5, 17.514], [-14.398, -5.184, 17.428], [-16.455, -6.95, 17.569], [-10.831, -11.732, 17.518], [-14.833, -2.482, 17.384], [-9.089, -7.216, 17.448], [-9.663, -8.719, 19.818], [-11.828, -10.463, 19.818], [-7.965, -4.234, 19.818], [-10.13, -5.978, 19.818], [-12.294, -7.722, 19.818], [-14.459, -9.466, 19.818], [-10.596, -3.238, 19.818], [-12.761, -4.982, 19.818], [-14.925, -6.726, 19.818], [-17.09, -8.47, 19.818], [-13.227, -2.242, 19.818], [-15.392, -3.985, 19.818], [-12.86, -9.217, 22.122], [-15.025, -10.961, 22.122], [-11.162, -4.733, 22.122], [-13.327, -6.477, 22.122], [-15.491, -8.22, 22.122], [-17.656, -9.964, 22.122], [-13.793, -3.736, 22.122], [-15.958, -5.48, 22.122], [-10.23, -10.214, 22.122], [-12.394, -11.957, 22.122], [-8.531, -5.729, 22.122], [-10.696, -7.473, 22.122]]}, "structure_relaxed_by_DFT": {"cell_angstrom": [[-7.893, 2.989, 0.0], [-3.397, -8.968, 0.0], [0.0, 0.0, 27.622]], "elements": ["Si", "Si", "Si", "Si", "Si", "Si", "Mo", "Mo", "Mo", "Mo", "Mo", "Mo", "Si", "Si", "Si", "Si", "Si", "Si", "Si", "Si", "Si", "Si", "Si", "Si", "Mo", "Mo", "Mo", "Mo", "Mo", "Mo", "Si", "Si", "Si", "Si", "Si", "Si", "Si", "Si", "Si", "Si", "Si", "Si", "Mo", "Mo", "Mo", "Mo", "Mo", "Mo", "Si", "Si", "Si", "Si", "Si", "Si", "Al", "Al", "Al", "Al", "Al", "Al", "Al", "Al", "Al", "Al", "Al", "Al", "Al", "Al", "Al", "Al", "Al", "Al", "Al", "Al", "Al", "Al", "Al", "Al", "Al", "Al", "Al", "Al", "Al", "Al", "Al", "Al", "Al", "Al", "Al", "Al", "Al", "Al", "Al", "Al", "Al", "Al", "Al", "Al", "Al", "Al", "Al", "Al"], "positions_angstrom": [[-5.556, -4.731, 5.5], [-10.069, -4.731, 5.5], [-4.424, -1.742, 5.5], [-8.937, -1.742, 5.5], [-6.689, -7.721, 5.5], [-7.804, 1.248, 5.5], [-3.338, -3.863, 6.389], [-7.851, -3.863, 6.389], [-2.206, -0.874, 6.389], [-6.719, -0.874, 6.389], [-4.47, -6.853, 6.389], [-5.586, 2.116, 6.389], [-10.152, -2.992, 7.295], [-6.771, -5.981, 7.295], [-9.02, -0.002, 7.295], [-5.639, -2.992, 7.295], [-7.887, 2.987, 7.295], [-4.507, -0.002, 7.295], [-4.507, -5.129, 8.276], [-9.02, -5.129, 8.276], [-3.375, -2.14, 8.276], [-7.888, -2.14, 8.276], [-5.64, -8.119, 8.276], [-6.755, 0.85, 8.276], [-2.248, -4.276, 9.281], [-6.761, -4.276, 9.281], [-1.116, -1.287, 9.281], [-5.628, -1.287, 9.281], [-3.38, -7.266, 9.281], [-4.496, 1.703, 9.281], [-4.521, -3.422, 10.276], [-9.031, -3.424, 10.265], [-3.386, -0.426, 10.276], [-7.9, -0.429, 10.278], [-5.643, -6.397, 10.266], [-6.764, 2.569, 10.272], [-3.373, -5.548, 11.225], [-7.889, -5.559, 11.216], [-2.261, -2.559, 11.214], [-6.753, -2.558, 11.235], [-1.118, 0.409, 11.224], [-5.645, 0.423, 11.209], [-5.653, -4.694, 12.216], [-10.175, -4.693, 12.197], [-4.524, -1.686, 12.204], [-9.046, -1.709, 12.212], [-3.404, 1.3, 12.199], [-7.917, 1.273, 12.203], [-3.437, -3.812, 13.075], [-7.943, -3.852, 13.022], [-2.321, -0.824, 13.057], [-6.825, -0.821, 13.061], [-4.551, -6.829, 13.009], [-5.693, 2.162, 13.05], [-12.53, -9.106, 14.428], [-15.292, -11.058, 15.192], [-11.243, -4.703, 15.055], [-13.155, -6.555, 15.44], [-15.26, -8.312, 15.078], [-17.725, -9.954, 15.04], [-14.073, -3.804, 14.922], [-15.803, -5.815, 14.4], [-10.008, -10.283, 15.442], [-12.615, -11.756, 14.906], [-8.683, -5.491, 15.187], [-10.479, -7.568, 15.032], [-11.274, -8.947, 17.477], [-13.406, -10.678, 17.412], [-9.609, -4.439, 17.533], [-11.696, -6.217, 17.596], [-13.87, -8.004, 17.558], [-16.059, -9.717, 17.499], [-12.242, -3.5, 17.526], [-14.412, -5.175, 17.442], [-16.448, -6.956, 17.587], [-10.819, -11.735, 17.535], [-14.849, -2.475, 17.45], [-9.1, -7.216, 17.475], [-9.665, -8.722, 19.874], [-11.83, -10.466, 19.874], [-7.967, -4.238, 19.874], [-10.131, -5.981, 19.874], [-12.296, -7.725, 19.874], [-14.461, -9.469, 19.874], [-10.598, -3.241, 19.874], [-12.762, -4.985, 19.874], [-14.927, -6.729, 19.874], [-17.092, -8.473, 19.874], [-13.229, -2.244, 19.874], [-15.393, -3.988, 19.874], [-12.862, -9.22, 22.177], [-15.027, -10.964, 22.177], [-11.164, -4.736, 22.177], [-13.328, -6.48, 22.177], [-15.493, -8.224, 22.177], [-17.658, -9.967, 22.177], [-13.795, -3.739, 22.177], [-15.96, -5.483, 22.177], [-10.231, -10.216, 22.177], [-12.396, -11.96, 22.177], [-8.533, -5.732, 22.177], [-10.698, -7.476, 22.177]]}, "work_of_adhesion_is_capped": "The calculated work to part is larger than the metal's own work of cohesion, so the work of adhesion is the latter. The work to part is the interface's, and a margin of under about 0.1 J/m² doesn't settle which would break first.", "run_times": ["search of a film's placings with PET-MAD (102 atoms): 59 s on 16 vCPUs (AMD EPYC).", "r²SCAN+rVV10 relaxation of a slab, 5 runs (48 to 102 atoms): 19 to 230 s each on 16 vCPUs (AMD EPYC, Intel Xeon)."]}